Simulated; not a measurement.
{"formula": "SrIrSb", "space_group": "Pnma", "property": "Mössbauer parameters", "of": {"nucleus": "121Sb"}, "method": {"name": "r²SCAN", "program": "dft", "known_error": "In our tests its isomer shifts missed 16 measured ones by 0.5 mm/s on average, and its quadrupole couplings missed 83 measured ones of various elements, three of them Sb's, by 10% in the median."}, "notes": ["The parameters are for atoms at rest. Velocities are for the γ ray of 37.13 keV. The coupling is eQVzz, for the ground level's tabulated quadrupole moment Q of −543 mb (Stone, IAEA, INDC(NDS)-0833, 2021).", "The isomer shift is against InSb, from the density at the nucleus by a straight line that is fitted to the measured shifts of 16 sites. In our tests that line put InSb itself at +0.47 mm/s, and not at zero. How well it ranks similar crystals hasn't been tested.", "Spin–orbit coupling is left out, which can move the gradients at and beside Ir and Sb. In our tests it moved some heavy elements' by next to nothing, and Bi's in Bi₂Se₃ by over half."], "caution": "The crystal's structure or ground state is in some doubt; see the notes after the results.", "values": {"sites": {"Sb": {"isomer_shift_mm_per_s": 1.65, "quadrupole_coupling_mm_per_s": -3.21, "Vzz_1e21_V_per_m2": 7.32, "asymmetry": 0.21, "Vzz_axis": "along a (towards a neighbouring Ir)"}}}, "structure": {"cell": {"a": 7.712, "b": 4.683, "c": 7.784}, "sites": [["Sr", "4c", 0.0154, 0.25, 0.1851], ["Ir", "4c", 0.3114, 0.25, 0.9023], ["Sb", "4c", 0.1717, 0.25, 0.5835]], "relaxed_in": "r²SCAN", "starting_structure": "a calculated one from the Alexandria database"}, "ground_state": {"method": "r²SCAN", "program": "dft", "energy_above_hull_meV_per_atom": 122, "magnetic_order": "none"}, "notes_on_the_results": {"notes": ["By Löwdin's projections, Sb's valence shell holds 1.45 s and 3.40 p electrons, of which the p orbital along the axis of Vzz holds 1.11 electrons, and the two across it 1.14 each on average. These counts move charge from anions to cations, so they compare only between sites with like neighbours, and to about 0.03 electron. In our tests an imbalance of under 0.2 electron followed the gradient poorly. In a few test crystals an s electron was worth about −19 mm/s of shift, and a p electron +1.", "The remaining notes are on the crystal's structure and ground state.", "Another structure of this formula, one built by analogy with a form of SrIrP, in space group P2_13, lies 31 meV per atom below the crystal."]}, "run_times": {"this_property": ["r²SCAN single point with electric field gradients, 2 runs (12 atoms): 11 s (320 k-points) and 24 s (648 k-points) on 16 vCPUs (Intel Xeon).", "r²SCAN single point (12 atoms, 320 k-points): 21 s on 16 vCPUs (Intel Xeon).", "Together these used 15 vCPU-minutes."]}}